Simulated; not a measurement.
{"formula": "GdIn", "space_group": "P4/mmm", "property": "plasma frequency and Fermi velocity", "method": {"name": "r²SCAN", "program": "The DFT code and BoltzTraP2 26.3.1", "known_error": "In our tests on 28 metals, its plasma frequencies missed the measured ones by 13% in the median and were mostly too high, most of all in the magnets Fe and FeSn, at 1.7 and 2.6 times the measured."}, "notes": ["BoltzTraP2 interpolated the bands from 440 irreducible k-points. The sums over the Fermi surface are at 300 K, without spin–orbit coupling. The plasma frequency is Drude's, unscreened. All electrons are taken to have one mean free path λ, which isn't calculated. Correlations that make electrons heavier are left out.", "These are the figures of the magnetic order that is given, and can change much with that order.", "The remaining notes are on the crystal's structure and ground state.", "r²SCAN can choose the wrong magnetic order in a metal."], "structure": {"cell": {"a": 3.446, "c": 4.531}, "sites": [["Gd", "1a", 0, 0, 0], ["In", "1d", 0.5, 0.5, 0.5]], "relaxed_in": "r²SCAN", "starting_structure": "a measured one from the Crystallography Open Database"}, "values": {"plasma_frequency_eV": 3.76, "rms_fermi_velocity_1e5_m_per_s": 4.85, "resistivity_times_mean_free_path_1e-16_ohm_m2": 19.4, "lowest_plasma_frequency_eV": 2.41, "highest_plasma_frequency_eV": 4.28, "resistivity_times_mean_free_path_along_best_axis_1e-16_ohm_m2": 15.3, "resistivity_times_mean_free_path_along_worst_axis_1e-16_ohm_m2": 42.3}, "ground_state": {"method": "r²SCAN", "program": "dft", "energy_above_hull_meV_per_atom": 0, "magnetic_order": "antiferromagnetic"}, "notes_on_the_results": {"notes": ["The plasma frequency is 4.28 eV in the ab plane and 2.41 along c, with a root mean square of 3.76.", "The resistivity times λ is 15.3 × 10⁻¹⁶ Ω m² in the ab plane and 42.3 along c, with a harmonic mean of 19.4.", "The remaining notes are on the crystal's structure and ground state.", "The crystal's relaxation began in space group Pm-3m with 2 atoms in the primitive cell, and didn't keep that symmetry."]}, "run_times": {"this_property": ["r²SCAN single point with band energies, 5 runs (4 atoms, 1,960 k-points, spin-polarised): from 6 s (bands at 192 k-points) to 15 s (bands at 440 k-points) on 16 vCPUs (AMD EPYC), summing to 53 s.", "BoltzTraP2, band interpolation and Boltzmann transport, 3 runs (4 atoms, 8 bands): from 7 s (84 irreducible k-points) to 8 s (440 irreducible k-points) on 4 vCPUs (AMD EPYC), summing to 23 s.", "Together these used 16 vCPU-minutes."]}}